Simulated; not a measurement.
{"formula": "MnPd4Au2", "space_group": "P1", "property": "Mössbauer parameters", "of": {"nucleus": "197Au"}, "method": {"name": "r²SCAN", "program": "dft", "known_error": "Those of linear gold(I) were 11 to 38% too small, and those of square-planar gold(III) up to 1.9 mm/s off, most of all where the measured one is near zero. These runs use the DFT code's usual PAW data, as the ground state did."}, "notes": ["The hyperfine field rests on the calculated magnetic order, leaves out its orbital and dipolar parts, which can be as large, and isn't given as a value. It has hardly been tested at this nucleus, and may be several times off.", "Spin–orbit coupling is left out, which can move the gradients at and beside Au. In our tests it moved some heavy elements' by next to nothing, and Bi's in Bi₂Se₃ by over half.", "The gradients are those of the magnetic state, whose order, uneven filling of the orbitals or slight distortion can give a site a gradient or an asymmetry that the structure's symmetry forbids.", "Where the asymmetry is near 1, the signs and Vzz's axis say little.", "The remaining notes are on the crystal's structure and ground state.", "r²SCAN can give a metal moments that are too large, or that the real one lacks, and can choose the wrong order."], "values": {"sites": {"Au1": {"isomer_shift_mm_per_s": null, "quadrupole_splitting_mm_per_s": 0.54, "Vzz_1e21_V_per_m2": 5.0, "asymmetry": 0.3, "Vzz_axis": "along its bonds to Mn and Pd", "contact_hyperfine_field_T": null}, "Au2": {"isomer_shift_mm_per_s": null, "quadrupole_splitting_mm_per_s": 0.73, "Vzz_1e21_V_per_m2": 6.82, "asymmetry": 0.23, "Vzz_axis": "at 76° to its shortest bond (to Pd)", "contact_hyperfine_field_T": null}, "Au3": {"isomer_shift_mm_per_s": null, "quadrupole_splitting_mm_per_s": 0.42, "Vzz_1e21_V_per_m2": 3.4, "asymmetry": 0.99, "contact_hyperfine_field_T": null}, "Au4": {"isomer_shift_mm_per_s": null, "quadrupole_splitting_mm_per_s": -0.66, "Vzz_1e21_V_per_m2": -6.03, "asymmetry": 0.39, "Vzz_axis": "at 36° to its shortest bond (to Pd)", "contact_hyperfine_field_T": null}}}, "structure": {"cell": {"a": 4.863, "b": 7.409, "c": 7.426, "alpha": 60.21, "beta": 83.84, "gamma": 70.96}, "sites": [["Mn", "1a", 0, 0, 0], ["Mn", "1a", 0.4974, 0.7877, 0.6263], ["Pd", "1a", 0.4871, 0.5129, 0.4869], ["Pd", "1a", 0.4872, 0.6529, 0.0588], ["Pd", "1a", 0.4912, 0.0729, 0.7751], ["Pd", "1a", 0.4939, 0.932, 0.2014], ["Pd", "1a", 0.9873, 0.5838, 0.2746], ["Pd", "1a", 0.9902, 0.4339, 0.7019], ["Pd", "1a", 0.9922, 0.2865, 0.1303], ["Pd", "1a", 0.9928, 0.861, 0.4211], ["Au", "1a", 0.49, 0.2192, 0.345], ["Au", "1a", 0.4959, 0.3602, 0.9134], ["Au", "1a", 0.9884, 0.7174, 0.8512], ["Au", "1a", 0.9911, 0.1487, 0.5639]], "relaxed_in": "r²SCAN", "starting_structure": "a calculated one from the Alexandria database"}, "ground_state": {"method": "r²SCAN", "program": "dft", "energy_above_hull_meV_per_atom": 17, "magnetic_order": "antiferromagnetic", "kind_of_order_is_decided_in_this_method": false}, "notes_on_the_results": {"notes": ["The parameters are for atoms at rest. Velocities are for the γ ray of 77.3 keV. The splitting has the sign of eQVzz, for the ground level's tabulated quadrupole moment Q of +547 mb (Stone, IAEA, INDC(NDS)-0833, 2021). A site's number counts its element's sites in the structure's order.", "At Au1 the isomer shift comes out as +0.97 mm/s.", "At Au1 the calculation gives a contact hyperfine field of size 27.2 T.", "At Au2 the isomer shift comes out as +1.37 mm/s.", "At Au2 the calculation gives a contact hyperfine field of size 1.0 T.", "At Au3 the isomer shift comes out as +1.57 mm/s.", "At Au3 the asymmetry is so near 1 that the quadrupole splitting and Vzz have no sign.", "At Au3 the calculation gives a contact hyperfine field of size 13.9 T.", "At Au4 the isomer shift comes out as +1.09 mm/s.", "At Au4 the calculation gives a contact hyperfine field of size 43.6 T.", "By Löwdin's projections in the DFT code, Au1's d orbitals hold 9.72 electrons, and dxy + dx²−y² − (dxz + dyz)/2 − dz² is +0.01, with z along the axis of Vzz; Au2's d orbitals hold 9.72 electrons, and dxy + dx²−y² − (dxz + dyz)/2 − dz² is +0.01, with z along the axis of Vzz; Au4's d orbitals hold 9.73 electrons, and dxy + dx²−y² − (dxz + dyz)/2 − dz² is 0.00, with z along the axis of Vzz. These counts move charge from anions to cations, so they compare only between sites with like neighbours, and to about 0.03 electron. A positive imbalance makes Vzz more positive, but uneven p orbitals, which aren't counted, often outweigh it.", "The isomer shift is against a source in Pt, from the density at the nucleus by a straight line that is fitted to the measured shifts of 12 sites. It misses those by nearly a fifth of their range, so the shift isn't given as a value."]}, "run_times": {"this_property": ["r²SCAN single point with electric field gradients (28 atoms, 245 k-points, spin-polarised): 5.1 min on 60 vCPUs (Intel Xeon).", "r²SCAN single point with electric field gradients on a coarser k-mesh as a check (28 atoms, 140 k-points, spin-polarised): 2.8 min on 16 vCPUs (Intel Xeon).", "r²SCAN single point (28 atoms, 245 k-points, spin-polarised): 13 min on 16 vCPUs (Intel Xeon).", "Together these used 9.3 vCPU-hours."]}}